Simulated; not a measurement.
{"formula": "C14H10Hg2S2", "space_group": "P-1", "property": "electric field gradients and quadrupole couplings", "method": {"name": "r²SCAN+rVV10", "program": "dft", "known_error": "These runs use's own PAW data, which differ from the ground state's."}, "notes": ["The gradients are for atoms at rest. Vzz is the tensor's principal value of largest size. A coupling is the size of eQVzz/h, for the isotope's tabulated quadrupole moment Q (Stone, IAEA, INDC(NDS)-0833, 2021). A site's number counts its element's sites in the structure's order.", "Spin–orbit coupling is left out, which can move the gradients at and beside Hg. In our tests it moved some heavy elements' by next to nothing, and Bi's in Bi₂Se₃ by over half.", "Our tests had no ²H. Where water or a CH₃, NH₃ or NH₄ group turns, a measured coupling is an average, and can be far smaller."], "caution": "The crystal's structure or ground state is in some doubt; see the notes after the results.", "values": {"sites": {"Hg1": {"Vzz_1e21_V_per_m2": -116, "asymmetry": 0.03, "Vzz_axis": "towards a neighbouring C", "isotope": "201Hg", "quadrupole_coupling_size_MHz": 1082, "highest_NQR_line_MHz": 541}, "Hg2": {"Vzz_1e21_V_per_m2": -115, "asymmetry": 0.03, "Vzz_axis": "towards a neighbouring C", "isotope": "201Hg", "quadrupole_coupling_size_MHz": 1073, "highest_NQR_line_MHz": 537}, "C1": {"Vzz_1e21_V_per_m2": -1.79, "asymmetry": 0.58}, "C2": {"Vzz_1e21_V_per_m2": 2.45, "asymmetry": 0.33}, "C3": {"Vzz_1e21_V_per_m2": -2.79, "asymmetry": 0.08}, "C4": {"Vzz_1e21_V_per_m2": 0.82, "asymmetry": 0.2}, "C5": {"Vzz_1e21_V_per_m2": -3.73, "asymmetry": 0.17}, "C6": {"Vzz_1e21_V_per_m2": 2.11, "asymmetry": 0.23}, "C7": {"Vzz_1e21_V_per_m2": -3.77, "asymmetry": 0.17}, "C8": {"Vzz_1e21_V_per_m2": -2.11, "asymmetry": 0.27}, "C9": {"Vzz_1e21_V_per_m2": -2.74, "asymmetry": 0.04}, "C10": {"Vzz_1e21_V_per_m2": 2.46, "asymmetry": 0.33}, "C11": {"Vzz_1e21_V_per_m2": -1.76, "asymmetry": 0.67}, "C12": {"Vzz_1e21_V_per_m2": -2.19, "asymmetry": 0.26}, "C13": {"Vzz_1e21_V_per_m2": 0.97, "asymmetry": 0.19}, "C14": {"Vzz_1e21_V_per_m2": 2.22, "asymmetry": 0.22}, "H1": {"Vzz_1e21_V_per_m2": 2.76, "asymmetry": 0.07, "isotope": "2H", "quadrupole_coupling_size_MHz": 0.191, "highest_NQR_line_MHz": 0.146}, "H2": {"Vzz_1e21_V_per_m2": 2.8, "asymmetry": 0.02, "isotope": "2H", "quadrupole_coupling_size_MHz": 0.193, "highest_NQR_line_MHz": 0.146}, "H3": {"Vzz_1e21_V_per_m2": 2.79, "asymmetry": 0.03, "isotope": "2H", "quadrupole_coupling_size_MHz": 0.193, "highest_NQR_line_MHz": 0.146}, "H4": {"Vzz_1e21_V_per_m2": 2.77, "asymmetry": 0.02, "isotope": "2H", "quadrupole_coupling_size_MHz": 0.192, "highest_NQR_line_MHz": 0.145}, "H5": {"Vzz_1e21_V_per_m2": 2.78, "asymmetry": 0.08, "isotope": "2H", "quadrupole_coupling_size_MHz": 0.192, "highest_NQR_line_MHz": 0.148}, "H6": {"Vzz_1e21_V_per_m2": 2.72, "asymmetry": 0.07, "isotope": "2H", "quadrupole_coupling_size_MHz": 0.188, "highest_NQR_line_MHz": 0.144}, "H7": {"Vzz_1e21_V_per_m2": 2.74, "asymmetry": 0.03, "isotope": "2H", "quadrupole_coupling_size_MHz": 0.19, "highest_NQR_line_MHz": 0.143}, "H8": {"Vzz_1e21_V_per_m2": 2.74, "asymmetry": 0.03, "isotope": "2H", "quadrupole_coupling_size_MHz": 0.189, "highest_NQR_line_MHz": 0.143}, "H9": {"Vzz_1e21_V_per_m2": 2.78, "asymmetry": 0.02, "isotope": "2H", "quadrupole_coupling_size_MHz": 0.192, "highest_NQR_line_MHz": 0.145}, "H10": {"Vzz_1e21_V_per_m2": 2.79, "asymmetry": 0.09, "isotope": "2H", "quadrupole_coupling_size_MHz": 0.193, "highest_NQR_line_MHz": 0.149}, "S1": {"Vzz_1e21_V_per_m2": 17.2, "asymmetry": 0.62, "isotope": "33S", "quadrupole_coupling_size_MHz": 28.9, "highest_NQR_line_MHz": 15.3}, "S2": {"Vzz_1e21_V_per_m2": 17.1, "asymmetry": 0.62, "isotope": "33S", "quadrupole_coupling_size_MHz": 28.6, "highest_NQR_line_MHz": 15.2}}}, "structure": {"cell": {"a": 7.922, "b": 9.153, "c": 9.551, "alpha": 91.59, "beta": 90.12, "gamma": 74.33}, "sites": [["Hg", "2i", 0.0481, 0.2361, 0.3794], ["Hg", "2i", 0.3633, 0.9524, 0.1621], ["C", "2i", 0.0669, 0.7212, 0.0939], ["C", "2i", 0.0827, 0.7536, 0.2353], ["C", "2i", 0.0488, 0.1913, 0.0018], ["C", "2i", 0.1135, 0.5574, 0.68], ["C", "2i", 0.1561, 0.1119, 0.0797], ["C", "2i", 0.2065, 0.6391, 0.3037], ["C", "2i", 0.2026, 0.0401, 0.4598], ["C", "2i", 0.2877, 0.5177, 0.2162], ["C", "2i", 0.2866, 0.9423, 0.5369], ["C", "2i", 0.357, 0.8432, 0.7766], ["C", "2i", 0.378, 0.837, 0.6322], ["C", "2i", 0.4196, 0.3817, 0.2486], ["C", "2i", 0.4194, 0.2152, 0.7756], ["C", "2i", 0.4717, 0.7209, 0.843], ["H", "2i", -0.0051, 0.143, 0.7135], ["H", "2i", 0.1238, 0.4721, 0.5961], ["H", "2i", 0.0598, 0.5193, 0.7727], ["H", "2i", 0.2437, 0.5697, 0.7037], ["H", "2i", 0.2395, 0.6451, 0.4134], ["H", "2i", 0.2602, 0.9337, 0.8306], ["H", "2i", 0.3164, 0.233, 0.8548], ["H", "2i", 0.3713, 0.1793, 0.677], ["H", "2i", 0.4548, 0.321, 0.7613], ["H", "2i", 0.4748, 0.7053, 0.955], ["S", "2i", 0.2081, 0.5455, 0.0476], ["S", "2i", 0.4586, 0.3239, 0.4195]], "relaxed_in": "r²SCAN+rVV10", "starting_structure": "a measured one from the Crystallography Open Database"}, "ground_state": {"method": "r²SCAN+rVV10", "program": "dft", "energy_above_hull_meV_per_atom": 397, "magnetic_order": "none"}, "notes_on_the_results": {"notes": ["We haven't compared a gradient at Hg1 and Hg2 with measurement, so the known error doesn't cover it.", "The remaining notes are on the crystal's structure and ground state.", "The crystal's relaxation moved far from the starting structure.", "Its volume ends 8% smaller and its cell's a ends 8% shorter than in the measured structure from which it began. The calculation leaves out thermal and zero-point expansion.", "In our tests on crystals of molecules, so narrow a gap in r²SCAN+rVV10 was typically 25 to 40% narrower than HSE06's, which may itself be too narrow."]}, "run_times": {"this_property": ["r²SCAN+rVV10 single point with electric field gradients (56 atoms, 60 k-points): 44 s on 4 vCPUs (Intel Xeon)."]}}